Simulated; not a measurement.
{"material": "amorphous SiO₂/largely crystalline HfO₂ with an oxide layer of 75% Mo and 25% Dy", "family": "dipole layers between amorphous silica and largely crystalline hafnia", "design": {"dopant": "Mo", "codopant": "Dy", "share": 25}, "added_cations_1e14_per_cm2": {"Dy": 1.81, "Mo": 5.44}, "method": "Learned potentials made this structure. NEP89 quenched the two films, and PET-MAD relaxed them, and then, with every mass set to 25 u, melted the middle of the stack at 5000 K, held it at 3200 K for 4.5 ps, cooled it to 1400 K in 9 ps and then to 100 K, and relaxed it. r²SCAN in our DFT code at 500 eV (PAW, Γ point, dipole correction) then relaxed it for up to 12 steps, towards 0.12 eV/Å. Atoms tagged 0 stayed where the potentials put them, and those tagged 2 moved as one body. The undoped stacks' and crystalline oxides' values were calculated beforehand in our DFT code, with the same PAW files. A threshold shift is the vacuum step of a blank, which is the same stack with a layer of HfO₂, less this stack's. The learned potential is poor for open 4f shells, so it melted Y in place of Dy, and only the DFT relaxation tells the two apart. There Dy is trivalent, with its 4f electrons held in the core, so their levels are left out of the gap.", "check_against_measurements": "This method missed its check: for six elements, differences between mean shifts were 0.32 V off, where 0.25 was allowed and predicting no change gives 0.44. That supports a large change's direction, and not its size. The other quantities are unchecked. Measured with Dy alone, in other stacks: about −0.25 V from a 1 nm cap, of which an unknown share reached the interface (Van Elshocht et al., Journal of Vacuum Science and Technology B 27, 209, 2009). No measured shift was compared for Mo.", "limits": "There is no silicon channel, gate metal or fixed charge, and the layer was put at the interface by hand. The potentials have no explicit long-range electrostatics. PET-MAD's energies favour large dipoles more than r²SCAN's do, so it probably exaggerates differences between layers. The slab's free faces can set its gap. The melt's height is fixed by an assumed volume for each oxide, which the added thickness mostly repeats.", "note": "This is one small glass. Its step scatters from glass to glass by 0.6 to 1.2 V, depending on the layer, so only the mean of many is a prediction. A state's shares are as our DFT code divides it among the atoms, and another division would give other shares.", "caution": "Some of these results are doubtful; see the notes after them.", "zero_of_the_shifts": "The blank only adds HfO₂ to HfO₂, which should shift nothing, yet its vacuum step lies 0.26 ± 0.05 V from that of the stack with no layer, for an unknown cause. So the zero of these shifts is unsure by about that much, and those from the blank were mostly more negative than the measured ones. This layer's mean shift is negative from the blank and positive from the stack with no layer, so the calculation doesn't show which way it moves a threshold.", "threshold_shift_of_all_cells_V": {"mean": -0.153, "standard_error": 0.077, "cells": 123, "mean_from_the_stack_with_no_layer": 0.105}, "r2SCAN": {"vacuum_step_hafnia_less_silica_eV": -2.12, "slab_gap_eV": 2.882, "highest_filled_state_shares": {"Si": 0.0, "O": 0.97, "Hf": 0.0, "Mo": 0.02, "Dy": 0.0}, "lowest_empty_state_shares": {"Si": 0.0, "O": 0.4, "Hf": 0.01, "Mo": 0.58, "Dy": 0.0}, "threshold_shift_V": 0.187, "largest_force_left_eV_per_angstrom": 0.087, "dopants": {"Dy": {"effective_coordination_number": 5.53, "oxygen_bond_angstrom": 2.279, "share_of_its_oxygens_on_Si": 0.08, "share_of_its_oxygens_on_Hf": 0.33}, "Mo": {"effective_coordination_number": 3.82, "oxygen_bond_angstrom": 1.769, "share_of_its_oxygens_on_Si": 0.05, "share_of_its_oxygens_on_Hf": 0.32}}, "Si_O_Si_bridges": 47, "oxygens_on_one_Si": 2, "O_O_bonds": 0}, "structure_from_the_learned_potentials": {"cell_angstrom": [10.5, 10.5, 31.0], "elements": "Si O O O O Si Si O O O Si O Si O O Si Si O Si Si O O O O O O O Si O O Si O O O O O O O Si O Si Si O O Si O Si O O O O Si O O O O Si O O O Si O O Si O O Si O O Si Si Si O Hf Hf O O O O O O O O Hf O Hf O O O O O Hf O Hf O Hf O O O O O Hf Hf O O Hf Hf O O O O O Hf Hf O O O O Hf Hf O O O O Hf Hf O O O O Hf Hf O O Hf Hf O Hf Hf O O O Hf O O O O Mo O Mo Mo O O O Dy O O O Mo O O Dy O O O O Mo O O Mo O O O", "tags": "00000101101101110010101010110010110000110110010101101101111000011010010022122212111111222121212112212111221211122211112212211211122222211221221111111111111111111111111111111", "positions_angstrom": [[2.89, 8.423, 6.064], [7.888, 6.806, 6.413], [8.286, 2.009, 7.391], [9.665, 8.575, 5.916], [4.387, 8.602, 5.489], [8.985, 2.707, 11.707], [6.776, 9.222, 8.946], [4.148, 3.496, 9.974], [9.585, 4.375, 15.376], [8.072, 8.752, 8.082], [0.012, 9.339, 12.354], [0.092, 5.484, 10.639], [1.938, 3.24, 7.131], [7.267, 0.065, 9.715], [8.594, 6.126, 13.598], [9.064, 5.238, 10.15], [1.843, 8.073, 8.606], [3.144, 2.26, 6.652], [8.216, 7.088, 12.339], [1.388, 6.0, 6.606], [5.951, 2.03, 10.825], [4.971, 0.527, 5.899], [1.53, 8.744, 12.603], [1.742, 9.541, 5.707], [8.622, 3.698, 10.466], [8.966, 5.626, 8.601], [8.085, 6.193, 10.996], [9.544, 4.836, 13.798], [0.643, 9.047, 8.064], [0.4, 2.81, 6.827], [0.541, 1.12, 10.35], [2.182, 4.626, 6.369], [4.152, 8.29, 11.947], [8.882, 3.546, 13.075], [7.006, 9.18, 5.654], [5.868, 2.868, 6.344], [1.496, 6.551, 8.138], [10.315, 5.756, 6.309], [2.588, 7.963, 11.655], [6.124, 8.284, 10.103], [8.16, 8.385, 6.488], [6.842, 0.738, 11.128], [8.111, 1.358, 11.897], [10.125, 0.452, 6.437], [8.85, 5.644, 6.977], [2.142, 1.496, 10.278], [0.329, 9.528, 6.526], [2.22, 8.318, 10.12], [4.987, 1.571, 8.403], [10.476, 2.21, 11.408], [2.321, 6.392, 11.822], [9.874, 1.693, 7.408], [0.175, 10.178, 10.959], [6.041, 10.142, 11.998], [2.157, 7.042, 5.629], [6.744, 7.723, 12.598], [5.722, 8.573, 11.668], [2.05, 3.888, 11.384], [9.409, 8.155, 12.08], [5.635, 9.435, 7.819], [4.702, 1.822, 6.81], [6.578, 3.609, 8.705], [3.113, 8.473, 7.681], [1.241, 5.216, 11.751], [10.004, 10.139, 13.633], [1.97, 3.516, 8.716], [2.6, 3.071, 10.124], [10.328, 1.296, 8.893], [8.047, 4.34, 6.513], [5.449, 2.712, 9.472], [7.188, 3.207, 7.235], [5.518, 9.542, 6.206], [3.494, 2.162, 23.683], [10.494, 0.692, 25.076], [1.668, 7.54, 20.043], [6.99, 2.162, 23.688], [5.239, 4.65, 25.453], [5.245, 7.091, 25.504], [10.33, 7.053, 15.834], [5.246, 9.899, 25.449], [4.431, 5.475, 16.474], [6.921, 1.193, 19.866], [5.278, 8.86, 21.809], [3.48, 10.157, 21.339], [5.522, 10.14, 17.507], [0.021, 4.885, 21.343], [10.491, 4.69, 23.496], [10.488, 7.413, 23.691], [10.499, 9.941, 23.492], [6.974, 6.3, 19.843], [1.746, 9.896, 25.447], [5.276, 7.615, 20.148], [3.491, 4.691, 23.498], [3.605, 4.992, 21.364], [10.492, 2.165, 23.69], [6.964, 5.001, 21.441], [10.451, 6.24, 19.812], [3.492, 7.411, 23.694], [8.74, 4.65, 25.452], [8.762, 6.043, 21.646], [6.996, 7.409, 23.685], [1.866, 2.374, 20.136], [8.781, 7.463, 20.149], [1.788, 3.565, 21.836], [1.746, 1.838, 25.5], [3.495, 0.692, 25.074], [5.18, 2.248, 20.188], [8.738, 7.094, 25.511], [7.078, 4.351, 16.593], [5.272, 6.173, 21.74], [8.604, 3.536, 21.767], [3.498, 9.936, 23.493], [6.992, 5.943, 25.08], [8.74, 3.28, 23.978], [3.462, 8.681, 19.933], [1.805, 2.785, 17.899], [5.772, 7.591, 18.006], [1.849, 6.054, 21.407], [6.991, 0.694, 25.079], [8.742, 8.53, 23.976], [3.511, 1.037, 19.765], [1.74, 4.646, 25.452], [8.746, 9.902, 25.444], [5.208, 0.813, 21.64], [8.528, 2.465, 20.022], [1.741, 8.527, 23.976], [0.0, 8.754, 19.913], [1.642, 0.818, 21.455], [0.598, 0.775, 18.924], [5.24, 1.843, 25.506], [5.241, 3.282, 23.978], [5.245, 8.528, 23.977], [1.736, 7.088, 25.506], [6.992, 9.939, 23.495], [10.487, 5.942, 25.081], [7.02, 10.241, 21.344], [10.491, 3.297, 20.036], [1.743, 3.28, 23.976], [3.489, 5.941, 25.083], [5.263, 3.561, 21.836], [8.74, 1.842, 25.505], [6.993, 4.687, 23.497], [0.02, 10.076, 21.417], [5.106, 2.472, 17.965], [1.69, 7.467, 17.956], [8.166, 10.243, 17.648], [3.528, 3.564, 19.93], [1.166, 1.275, 17.321], [2.109, 4.512, 15.313], [7.249, 8.716, 17.482], [4.644, 1.04, 16.96], [7.039, 8.889, 19.867], [5.114, 1.35, 15.38], [10.416, 1.675, 16.14], [5.65, 5.223, 18.158], [8.862, 2.844, 17.988], [2.802, 0.556, 16.779], [0.515, 9.672, 16.444], [8.426, 3.297, 16.333], [2.531, 7.526, 15.242], [8.736, 8.812, 21.833], [8.988, 10.405, 15.446], [4.155, 5.446, 13.676], [8.515, 7.583, 18.056], [7.438, 8.677, 15.731], [6.805, 3.737, 19.776], [3.305, 5.704, 15.116], [7.855, 1.91, 15.446], [4.003, 6.084, 19.585], [1.138, 7.975, 16.351], [0.507, 5.109, 13.194], [1.737, 8.77, 21.824], [8.963, 0.832, 21.192]]}, "structure_after_r2SCAN": {"cell_angstrom": [10.5, 10.5, 31.0], "elements": "Si O O O O Si Si O O O Si O Si O O Si Si O Si Si O O O O O O O Si O O Si O O O O O O O Si O Si Si O O Si O Si O O O O Si O O O O Si O O O Si O O Si O O Si O O Si Si Si O Hf Hf O O O O O O O O Hf O Hf O O O O O Hf O Hf O Hf O O O O O Hf Hf O O Hf Hf O O O O O Hf Hf O O O O Hf Hf O O O O Hf Hf O O O O Hf Hf O O Hf Hf O Hf Hf O O O Hf O O O O Mo O Mo Mo O O O Dy O O O Mo O O Dy O O O O Mo O O Mo O O O", "tags": "00000101101101110010101010110010110000110110010101101101111000011010010022122212111111222121212112212111221211122211112212211211122222211221221111111111111111111111111111111", "positions_angstrom": [[2.89, 8.423, 6.064], [7.888, 6.806, 6.413], [8.286, 2.009, 7.391], [9.665, 8.575, 5.916], [4.387, 8.602, 5.489], [9.05, 2.743, 11.72], [6.776, 9.222, 8.946], [4.164, 3.514, 9.95], [9.895, 4.481, 15.375], [8.072, 8.752, 8.082], [0.128, 9.373, 12.38], [0.192, 5.516, 10.616], [1.938, 3.24, 7.131], [7.273, 0.074, 9.708], [8.714, 6.156, 13.636], [9.147, 5.282, 10.154], [1.843, 8.073, 8.606], [3.144, 2.26, 6.652], [8.31, 7.132, 12.386], [1.388, 6.0, 6.606], [5.931, 2.017, 10.828], [4.971, 0.527, 5.899], [1.615, 8.706, 12.604], [1.742, 9.541, 5.707], [8.683, 3.758, 10.504], [8.966, 5.626, 8.601], [8.22, 6.265, 11.027], [9.691, 4.88, 13.793], [0.643, 9.047, 8.064], [0.4, 2.81, 6.827], [0.573, 1.118, 10.332], [2.182, 4.626, 6.369], [4.224, 8.315, 11.949], [9.028, 3.568, 13.112], [7.006, 9.18, 5.654], [5.868, 2.868, 6.344], [1.496, 6.551, 8.138], [10.315, 5.756, 6.309], [2.675, 7.95, 11.64], [6.172, 8.278, 10.119], [8.16, 8.385, 6.488], [6.875, 0.759, 11.122], [8.134, 1.422, 11.877], [10.125, 0.452, 6.437], [8.85, 5.644, 6.977], [2.176, 1.487, 10.25], [0.329, 9.528, 6.526], [2.249, 8.291, 10.12], [4.987, 1.571, 8.403], [10.521, 2.207, 11.396], [2.476, 6.366, 11.814], [9.874, 1.693, 7.408], [0.248, 10.176, 10.962], [6.13, 10.142, 12.018], [2.157, 7.042, 5.629], [6.818, 7.728, 12.623], [5.8, 8.578, 11.685], [2.098, 3.87, 11.383], [9.472, 8.235, 12.182], [5.635, 9.435, 7.819], [4.702, 1.822, 6.81], [6.578, 3.609, 8.705], [3.113, 8.473, 7.681], [1.345, 5.234, 11.724], [10.247, 10.239, 13.657], [1.97, 3.516, 8.716], [2.626, 3.062, 10.106], [10.328, 1.296, 8.893], [8.047, 4.34, 6.513], [5.457, 2.708, 9.469], [7.188, 3.207, 7.235], [5.518, 9.542, 6.206], [4.081, 2.431, 23.848], [11.081, 0.96, 25.241], [2.244, 7.789, 20.204], [7.577, 2.43, 23.853], [5.826, 4.918, 25.618], [5.832, 7.359, 25.669], [10.845, 7.136, 16.138], [5.833, 10.167, 25.614], [4.87, 5.583, 16.594], [7.505, 1.439, 20.032], [5.87, 9.115, 21.972], [4.06, 10.404, 21.502], [6.144, 10.366, 17.554], [0.606, 5.128, 21.504], [11.078, 4.958, 23.661], [11.075, 7.682, 23.856], [11.086, 10.21, 23.657], [7.55, 6.551, 20.029], [2.334, 10.165, 25.612], [5.864, 7.857, 20.319], [4.078, 4.959, 23.662], [4.184, 5.233, 21.527], [11.079, 2.433, 23.855], [7.54, 5.247, 21.598], [11.032, 6.477, 19.983], [4.079, 7.68, 23.858], [9.327, 4.918, 25.617], [9.347, 6.29, 21.817], [7.583, 7.678, 23.85], [2.442, 2.619, 20.284], [9.358, 7.698, 20.32], [2.377, 3.817, 21.991], [2.333, 2.106, 25.664], [4.082, 0.96, 25.239], [5.764, 2.489, 20.344], [9.325, 7.362, 25.676], [7.516, 4.448, 16.783], [5.843, 6.426, 21.914], [9.185, 3.786, 21.925], [4.085, 10.204, 23.658], [7.579, 6.212, 25.245], [9.327, 3.548, 24.143], [4.045, 8.92, 20.11], [2.369, 3.047, 18.038], [6.34, 7.8, 18.166], [2.438, 6.307, 21.567], [7.578, 0.962, 25.244], [9.329, 8.798, 24.141], [4.09, 1.272, 19.934], [2.327, 4.914, 25.617], [9.333, 10.171, 25.609], [5.79, 1.064, 21.8], [9.1, 2.723, 20.176], [2.328, 8.796, 24.141], [0.58, 8.994, 20.075], [2.212, 1.071, 21.603], [1.212, 0.98, 19.045], [5.827, 2.111, 25.671], [5.828, 3.55, 24.143], [5.832, 8.796, 24.142], [2.323, 7.357, 25.67], [7.58, 10.208, 23.66], [11.074, 6.21, 25.246], [7.606, 10.489, 21.5], [11.076, 3.535, 20.203], [2.33, 3.548, 24.141], [4.076, 6.21, 25.248], [5.849, 3.813, 21.996], [9.327, 2.111, 25.67], [7.58, 4.956, 23.662], [0.6, 10.322, 21.579], [5.664, 2.67, 18.136], [2.289, 7.704, 18.118], [8.776, 10.421, 17.825], [4.103, 3.801, 20.089], [1.768, 1.523, 17.458], [2.678, 4.556, 15.167], [7.841, 8.919, 17.638], [5.222, 1.273, 17.085], [7.612, 9.136, 20.024], [5.632, 1.689, 15.515], [10.995, 1.848, 16.277], [6.141, 5.491, 18.285], [9.468, 3.085, 18.148], [3.384, 0.763, 16.93], [1.098, 9.8, 16.468], [8.89, 3.44, 16.508], [2.993, 7.57, 15.317], [9.316, 9.07, 21.996], [9.597, 10.576, 15.606], [4.762, 5.661, 13.737], [9.078, 7.771, 18.236], [8.058, 8.85, 15.898], [7.38, 3.985, 19.925], [3.836, 5.798, 15.145], [8.352, 1.988, 15.722], [4.588, 6.316, 19.752], [1.68, 8.091, 16.496], [0.638, 5.172, 13.177], [2.317, 9.027, 21.988], [9.555, 1.082, 21.33]]}, "notes_on_the_results": {"known_limit": "Where our DFT code holds a lanthanide's 4f shell in the core, it uses pslibrary's PAW files with an added f projector. That projector was set by agreement with VASP, so a repeat in VASP isn't wholly independent. "}, "run_times": ["melt and quench of 2 cells with the learned potential PET-MAD, 64 runs (173 atoms): 3,286 to 8,444 s each on 4 vCPUs (AMD EPYC, Intel Xeon).", "r²SCAN relaxation in our DFT code, 126 runs (173 atoms): 131 to 970 s each on 16 vCPUs (AMD EPYC, Intel Xeon).", "HSE06 single point in our DFT code, 4 runs (173 atoms): 811 to 1,374 s each on 16 vCPUs (AMD EPYC, Intel Xeon)."]}